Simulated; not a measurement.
{"formula": "Na4PrPu3S8", "space_group": "R-3m", "property": "refractive index and optical absorption", "method": {"name": "r²SCAN by independent particles, moved to HSE06's gap, without excitons, local fields, phonons or spin–orbit coupling", "program": "our DFT code", "known_error": "We have no test on magnets or with 4f electrons held in the core, and in our tests on 54 other crystals with direct gaps over 1.2 eV, it missed the refractive index measured below the gap by 3% on average."}, "notes": ["Spin–orbit coupling, which is left out, splits a partly filled f shell, and may change the gap and this spectrum markedly.", "The onsets share the error of HSE06's gap. We have no test on such magnets, and in our tests on four magnetic dioxides of actinides HSE06 missed the measured gap by 0.3 eV on average.", "Coordinates of k are in the reciprocal axes of the conventional cell.", "The remaining notes are on the crystal's structure and ground state.", "Pr is calculated as trivalent, with its 4f electrons held in the core, so their moment and levels are left out. Its PAW file is pslibrary's, regenerated with an added f projector that was set by agreement with VASP.", "A partly filled 5f shell has several states in r²SCAN, and a calculation can end in one that is up to 0.1 eV per atom above the lowest, with another gap and another ranking of the magnetic orders.", "r²SCAN puts the filled 5f levels of plutonium too high and the empty ones too low, so the real gap may be much wider than r²SCAN's.", "With spin–orbit coupling a gap in r²SCAN is usually too narrow, so it needn't be nearer the real one than the gap without.", "The ground state's values with spin–orbit coupling are our DFT code's without it, plus the changes that VASP finds in r²SCAN, since our DFT code can't add it with our PAW files that hold 4f electrons in the core.", "r²SCAN can choose the wrong magnetic order, or give one to a crystal that really has none."], "caution": "The crystal's structure or ground state is in some doubt; see the notes after the results.", "values": {"refractive_index_at_long_wavelengths": 2.27, "electronic_permittivity": 5.14, "refractive_index_at_589_nm": 2.46, "refractive_index_at_589_nm_by_polarisation": {"across c": 2.59, "along c": 2.19}, "birefringence_at_long_wavelengths": 0.251, "birefringence_at_589_nm": 0.396, "abbe_number": null, "onset_of_direct_absorption_at_1_per_μm_eV": 2.33, "onset_above_band_gap_eV": 0.02, "onset_of_direct_absorption_at_10_per_μm_eV": 2.76, "direct_absorption_at_589_nm_per_μm": 0, "efficiency_of_an_ideal_solar_cell_0.5_μm_thick_by_direct_absorption_percent": 15.3}, "structure": {"cell": {"a": 8.21, "c": 19.831}, "sites": [["Na", "3a", 0, 0, 0], ["Na", "9e", 0.5, 0, 0], ["Pr", "3b", 0, 0, 0.5], ["Pu", "9d", 0.5, 0, 0.5], ["S", "6c", 0, 0, 0.2435], ["S", "18h", 0.164, 0.836, 0.0889]], "relaxed_in": "r²SCAN", "starting_structure": "a calculated one from the Alexandria database"}, "ground_state": {"method": "r²SCAN", "program": "our DFT code", "energy_above_hull_meV_per_atom": 0, "magnetic_order_without_4f_moments": "ferromagnetic", "kind_of_order_is_decided_in_this_method": false}, "notes_on_the_results": {"notes": ["Every transition is moved up by 1.49 eV, which makes the least direct gap 2.32 eV, as in HSE06. That is also its band gap, to within 0.02 eV. The calculated cell is nearly 4 copies of a smaller one, whose bands it folds together, so the least direct gap here may be an indirect gap of that smaller cell.", "The transition across r²SCAN's least direct gap, at a point near k = (0.29, 0.29, 0) in this cell's folded zone, is forbidden or nearly so: its Kane energy 2|p|²/m is under 0.01 eV. No transition at that point up to 3.0 eV higher has a mean Kane energy of 1 eV.", "Some polarisation reaches 1 per μm at 2.32 eV, and at 2.46 eV all of them do, a spread of 0.14 eV. By axis, it is first reached at 2.32 eV across c and 2.46 eV along c.", "Up to 9 eV, the mean ε₂, smoothed by 0.1 eV, has peaks of 3.4 at 3.1 eV, 2.3 at 4.6 eV, 5.0 at 5.5 eV and 8.0 at 8.8 eV.", "The mean index rises by 0.1951 from 656 to 486 nm, for an Abbe number of 7.5, which doesn't count, since the crystal absorbs at or near those wavelengths.", "Sunlight (AM1.5G) offers 8.8 mA/cm² above the band gap of 2.31 eV, of which a film 500 nm thick on a mirror, with no reflection at its front, absorbs 8.3. With only the radiative loss of a perfect absorber with that gap, a film's efficiency would be 15.3%. That is as uncertain as the absorption near the edge.", "The shift exceeds the gap that it corrects, so the strength of the absorption near the edge is uncertain. Where that absorption is strong, the index is uncertain too, even at long wavelengths. In a magnet one shift for all transitions is crude, and those within an ion's own shell, which colour many such crystals, are missing. With Pu, spin–orbit coupling could lower the edge by anything from almost nothing to about 1.2 eV, and no value from this spectrum is corrected for that. If p, d or f levels of Pu form a band edge, spin–orbit coupling mixes them, which can brighten a weak or forbidden transition, though not one that parity forbids, and can shrink the spread between polarisations. The 4f electrons of Pr are held in the core, so every transition from or to them is missing, and the real crystal can absorb light below these onsets. r²SCAN misplaces the f levels of Pu, so the transitions from or to them are unreliable.", "The remaining notes are on the crystal's structure and ground state.", "The ground state's moments on plutonium are the spins alone, without the orbital moments that spin–orbit coupling brings. The real moments on plutonium, and their order, may be quite different, or they may vanish.", "The magnetic order is undecided, since the lowest states are too close to rank with confidence.", "The ground state's band edges weren't searched for again with spin–orbit coupling, so its gap with that may be too wide."]}, "run_times": {"this_property": ["Our DFT code, HSE06 single point with band energies, 2 runs (16 atoms, 3×3×3 k-mesh, bands at 7 k-points, spin-polarised): 6.5 to 6.6 min each on 16 vCPUs (Intel Xeon).", "Our DFT code, PBEsol+U single point, 2 runs (16 atoms, 9 k-points, spin-polarised): 6 to 43 s each on 4 vCPUs.", "Our DFT code, PBEsol+U search for the lowest filling of the orbitals (16 atoms, 9 k-points, spin-polarised, light settings): 2.1 min on 4 vCPUs (Intel Xeon).", "Our DFT code, r²SCAN single point with independent-particle optics, 2 runs (16 atoms, 128 k-points, spin-polarised): 25 s (1 k-point for the optics, 65 empty bands) and 6.3 min (112 empty bands, k·p interpolation between the k-points) on 16 vCPUs (AMD EPYC).", "Together these used 5.5 vCPU-hours."]}}